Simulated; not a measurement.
{"formula": "Rb3PaPu2Se6", "space_group": "C2/m", "property": "magnetic ground state among collinear orders", "method": {"name": "r²SCAN+rVV10", "program": "dft", "known_error": "On compounds of Ce, Yb and the actinides in our tests, it told rightly whether a magnet has a net moment or is an antiferromagnet in 29 of 41, and gave moments to 30 of 43 that have no magnetic order."}, "notes": ["The moments are spins alone, and a site's is that within a sphere whose radius is about 0.4 of its atom's shortest bond.", "A label such as Se1 counts that element's sites, in the structure's order.", "The values with spin–orbit coupling rest on a further run, with no atom moved and the spins started along c. All the others leave it out. A small change in an actinide's spin doesn't show that the coupling matters little.", "The polarisation is averaged over about 0.1 eV.", "Few compounds of Pa have been made, so a missing competing phase is likelier than usual.", "A partly filled 5f shell has several states in r²SCAN, and a calculation can end in one that is up to 0.1 eV per atom above the lowest, with another gap and another ranking of the magnetic orders.", "The moments on protactinium and plutonium are the spins alone, without the orbital moment, which opposes the spin and is usually as large or larger. The real moments on protactinium and plutonium, and their order, may be quite different, or they may vanish. With five 5f electrons plutonium's real moment is about 1 μB at most, and with six it is zero, so a larger spin here doesn't mean a larger real moment.", "r²SCAN+rVV10 can give a metal moments that are too large, or that the real one lacks, and can choose the wrong order."], "caution": "Some of these results are doubtful; see the notes after them.", "structure": {"cell": {"a": 7.466, "b": 13.005, "c": 8.264, "beta": 107.68}, "sites": [["Rb", "2a", 0, 0, 0], ["Rb", "4g", 0, 0.3307, 0], ["Pa", "2d", 0, 0.5, 0.5], ["Pu", "4h", 0, 0.1664, 0.5], ["Se", "4i", 0.2419, 0, 0.7009], ["Se", "8j", 0.2287, 0.3379, 0.7008]], "relaxed_in": "r²SCAN+rVV10", "starting_structure": "a calculated one from the Alexandria database"}, "values": {"magnetic_order": "ferromagnetic", "kind_of_order_is_decided_in_this_method": false, "net_moment_μB_per_formula_unit": 12.0, "magnetisation_T": 0.37, "site_moments_μB": {"Pa": 1.1, "Pu": 5.11, "Se1": -0.06, "Se2": -0.05}, "spin_polarisation_at_fermi_level_percent": 100, "whole_band_gap_of_the_insulating_spin_eV": 3.02, "with_spin_orbit": {"sizes_of_spin_moments_μB": {"Pa": 1.01, "Pu": 4.92}, "net_spin_moment_μB_per_formula_unit": 11.63}, "without_it_on_the_same_k_points": {"sizes_of_spin_moments_μB": {"Pa": 1.1, "Pu": 5.11}, "net_spin_moment_μB_per_formula_unit": 12.0}, "list_of_orders": [{"order": "spins opposed in 1/3 of the Pa–Pu pairs at 4.32 Å and all of the Pu–Pu pairs at 8.26 Å", "energy_meV_per_magnetic_atom": -47}, {"order": "spins opposed in 2/3 of the Pa–Pu pairs at 4.32 Å and all of the Pu–Pu pairs at 8.26 Å", "energy_meV_per_magnetic_atom": -43}, {"order": "parallel spins", "energy_meV_per_magnetic_atom": 0}]}, "ground_state": {"method": "r²SCAN+rVV10", "program": "dft", "energy_above_hull_meV_per_atom": 0}, "notes_on_the_results": {"notes": ["By their coarse meshes of k-points, the list's energies can be several meV off.", "The magnetic order is undecided, since the states that were compared may fill their orbitals differently. The values are for the one that ends lowest.", "This is the lowest state found from 15 collinear starts. The list's distances and energies, per Pa or Pu atom, are from rougher runs with fewer k-points, on the structure relaxed from parallel spins. With the two compared states relaxed and with the full k-points, the best other state lies 19.8 meV per Pa or Pu atom higher. The list leaves out further states, from +6.1 up.", "The rougher runs and the final ones disagree by far more than their k-points explain, so they probably reached different fillings of the orbitals. So the differences from parallel spins in the list aren't couplings of the spins, and the order is in doubt.", "The ground state's Fermi level lies less than 0.1 eV above a gap of about 0.3 eV, with 1 electron between them for every 12 atoms. It is a half-metal, with its gap in the minority spin. r²SCAN puts the filled 5f levels of protactinium and plutonium too high and the empty ones too low, which can close a gap, and then makes its magnetic order and spin polarisation unreliable."]}}